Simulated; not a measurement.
{"title": "The residual resistivity of RhSi (MnP type) with vacancies on sites of Si, 6.0 for each 100 of all its sites, which is 12% of its Si sites", "composition, at.%": {"Si": 46.8, "Rh": 53.2}, "the perfect crystal": "RhSi (MnP type), Pnma (62)", "series": ["The residual resistivity of RhSi (MnP type) with vacancies on sites of Si", "The residual resistivity of RhSi (MnP type) with defects, about 6 for each 100 of all the crystal's sites", "The residual resistivity of silicides with vacancies on sites of Si, about 6 for each 100 of all the crystal's sites"], "method": "The Kubo–Greenwood formula, summed by our own script on the levels and velocities of plane-wave PAW DFT in VASP 6.6.1, in r²SCAN, PBEsol and LDA, all on structures that PBEsol relaxed at 400 eV on 2×2×2 k-points. Each method has one self-consistent run on each cell, on 8 other inequivalent k-points, at 400 eV, with a Gaussian smearing of 0.1 eV and the PBE PAW datasets Si and Rh. The runs have no spin, and no moments were tried. A periodic cell conducts perfectly by itself, so each one's conductivity, as a mean over directions, was summed with an added scattering rate η of 0.1 to 0.5 eV (a Lorentzian's half width), and fitted to 1/(ρ + aη) + cη. The result is the cells' mean ρ, and the extrapolation is our own. The atoms are at rest, so it leaves out phonons, as well as grain boundaries, surfaces, spin–orbit coupling and localisation beyond the cell.", "structures found by": "Three supercells of different shapes each had 100 Si and 100 Rh sites. In each, 12 random Si atoms were taken out. Each cell was shaken and relaxed on the learned potential PET-MAD, and PBEsol then relaxed its atoms and its cell. The disorder is frozen in, and wasn't annealed. We didn't calculate whether the crystal would hold so much, or would hold it in this form, so a real film may instead have other defects, clusters or a second phase.", "our tests": "We compared about 680 of our results with about 3 defects for each 100 sites, in PBEsol, with the dilute limit by another method and program, which they needn't match exactly. In hosts with ample carriers, about 530 defects with no spin gave a median of 0.99 times that limit, with four fifths between 0.78 and 1.22 times, and all between 0.3 and 2.5. Another 70 weak scatterers, whose limit is under 5 µΩ·cm, gave 0.8 to 2.3 times, and 34 that were run with spin 0.2 to 1.9. In semimetals and other hosts with few carriers, 46 gave 0.1 to 3.3 times. That leaves out the cases that we call unresolved and ten whose guests lay in another place, and no larger amount was compared. The functionals share these errors, so their spread is no bound on them.", "lab check": "This method narrowly passed its lab check on crystals. r²SCAN (or PBEsol, for three with moments) was off by a factor of 1.32 on average, where our limit for passing is 1.35, against the measured residual resistivities of 21 crystals with 2 to 26% of vacancies or solutes. It gave 0.6 to 1.3 times the measured value, but 3.5 times for one nitride whose perfect crystal is unstable. It put in the right order all ten pairs that differ only in amount, and whose measured values differ by over 20%. None had interstitials or exchanged atoms, and none was of NiAl, TiN, Ru, Mo, Rh or Ir.", "doubts": ["The perfect crystal should give zero, but gives 27 µΩ·cm in r²SCAN, 32 µΩ·cm in PBEsol and 32 µΩ·cm in LDA, as the fit can take low transitions between a crystal's own bands for scattering. This value may be too high by about as much.", "Some of these results are doubtful; see the notes after them."], "results": {"r²SCAN": {"the residual resistivity, in µΩ·cm": 194, "the same from each cell alone, µΩ·cm": [206, 169, 208], "the same from η of 0.2 to 0.6 eV, µΩ·cm": 206, "the same for the perfect crystal, which should give zero, µΩ·cm": 26.9, "states at the Fermi level, per eV and atom": 0.35, "the perfect crystal's states there": 0.26}, "PBEsol": {"the residual resistivity, in µΩ·cm": 183, "the same from each cell alone, µΩ·cm": [195, 166, 189], "the same from η of 0.2 to 0.6 eV, µΩ·cm": 195, "the same for the perfect crystal, which should give zero, µΩ·cm": 31.8, "states at the Fermi level, per eV and atom": 0.38, "the perfect crystal's states there": 0.28}, "LDA": {"the residual resistivity, in µΩ·cm": 181, "the same from each cell alone, µΩ·cm": [193, 164, 186], "the same from η of 0.2 to 0.6 eV, µΩ·cm": 193, "the same for the perfect crystal, which should give zero, µΩ·cm": 31.9, "states at the Fermi level, per eV and atom": 0.38, "the perfect crystal's states there": 0.29}}, "the methods' range, as % of their mean": 7, "the resistivity over the number of defects for each 100 of all the sites, µΩ·cm": {"r²SCAN": 32, "PBEsol": 30, "LDA": 30}, "each element's rough share of the states at the Fermi level within the atoms' spheres, in r²SCAN, %": {"Si": 12, "Rh": 88}, "the relaxed cells, in PBEsol": {"density, g/cm³": 8.13, "the perfect crystal's density, g/cm³": 8.05, "swelling over the perfect crystal with as many sites, % by volume (unsure by 0.5 points or more)": -3.5, "the largest principal strain of any cell against the perfect crystal, at equal volumes, % (unsure by up to 2 points)": 4.0, "rms move of the atoms from their sites, Å": 0.12, "shortest and typical distance from an atom of the first element to the nearest of the second, Å": {"Si–Si": [2.57, 2.65], "Si–Rh": [2.31, 2.37], "Rh–Rh": [2.65, 2.85]}}, "the first cell": {"vectors, Å": [[-5.614, 11.683, 0.072], [-11.215, -5.874, -6.426], [-5.589, -2.833, 12.722]], "atoms, Å": [["Si", -7.35, -2.19, -0.36], ["Si", -15.11, -3.68, 6.72], ["Si", -12.22, -3.76, 9.28], ["Si", -7.33, 0.74, -0.37], ["Si", -15.06, -0.68, 6.69], ["Si", -10.2, 0.72, -2.86], ["Si", -12.26, -0.7, 9.26], ["Si", -12.95, 0.73, 6.09], ["Si", -15.06, 2.21, 0.31], ["Si", -15.73, 0.76, 3.52], ["Si", -12.26, 2.12, 2.84], ["Si", -7.37, 3.69, -0.36], ["Si", -15.1, 2.25, 6.73], ["Si", -12.25, 2.34, 9.25], ["Si", -12.93, 3.68, 6.07], ["Si", -15.08, 5.17, 0.35], ["Si", -15.78, 3.65, 3.56], ["Si", -12.26, 5.16, 2.83], ["Si", -7.37, 6.74, -0.39], ["Si", -15.09, 5.13, 6.71], ["Si", -10.14, 6.58, -2.83], ["Si", -12.94, 6.57, 6.11], ["Si", -9.55, -3.56, 0.26], ["Si", -10.16, -5.07, 3.49], ["Si", -12.27, 8.08, 2.89], ["Si", -7.49, 9.4, -0.2], ["Si", -9.46, -3.7, 6.72], ["Si", -12.2, 7.77, 9.41], ["Si", -7.34, -2.18, 6.07], ["Si", -9.47, -0.72, 0.27], ["Si", -10.23, -2.07, 3.48], ["Si", -6.66, -0.68, 2.82], ["Si", -1.77, 0.69, -0.31], ["Si", -9.43, -0.74, 6.78], ["Si", -10.14, -2.19, 9.92], ["Si", -6.63, -0.77, 9.23], ["Si", -7.35, 0.76, 6.06], ["Si", -9.5, 2.24, 0.29], ["Si", -10.22, 0.64, 3.47], ["Si", -6.66, 2.25, 2.84], ["Si", -7.38, 0.64, 12.49], ["Si", -9.46, 2.24, 6.71], ["Si", -10.13, 0.81, 9.92], ["Si", -6.63, 2.23, 9.28], ["Si", -7.35, 3.68, 6.05], ["Si", -9.44, 5.24, 0.33], ["Si", -10.18, 3.66, 3.5], ["Si", -6.68, 5.21, 2.81], ["Si", -18.59, -2.07, 5.98], ["Si", -9.45, 5.18, 6.72], ["Si", -10.2, 3.93, 9.87], ["Si", -17.88, -0.69, 2.87], ["Si", -7.35, 6.64, 6.08], ["Si", -10.13, 6.66, 3.49], ["Si", -6.65, 8.19, 2.87], ["Si", -9.48, 8.03, 6.76], ["Si", -17.9, 2.18, 2.9], ["Si", -18.55, 3.72, -0.35], ["Si", -3.84, -0.67, 0.39], ["Si", -4.53, -2.13, 3.46], ["Si", -3.84, -0.7, 6.67], ["Si", -10.12, 9.34, 9.99], ["Si", -17.89, 5.11, 2.9], ["Si", -12.92, -5.06, -0.42], ["Si", -4.49, 0.81, 3.44], ["Si", -12.98, -5.21, 6.01], ["Si", -15.09, -3.62, 0.27], ["Si", -15.72, -5.15, 3.49], ["Si", -12.28, -3.52, 2.84], ["Si", -12.96, -2.15, -0.35], ["Si", -3.83, 5.06, 0.4], ["Si", -4.56, 3.7, 3.48], ["Si", -12.23, -0.94, -3.53], ["Si", -12.95, -2.17, 6.06], ["Si", -15.06, -0.7, 0.3], ["Si", -15.74, -2.16, 3.52], ["Si", -12.92, 0.75, -0.37], ["Si", -15.03, 2.36, -6.12], ["Si", -15.77, 0.8, -2.92], ["Si", -12.23, 2.25, -3.52], ["Si", -12.97, 3.7, -0.34], ["Si", -20.53, 2.3, 6.64], ["Si", -15.83, 3.85, -2.92], ["Si", -12.19, 4.98, -3.47], ["Si", -12.87, 6.66, -0.35], ["Si", -15.04, -6.65, 6.65], ["Si", -10.28, -4.93, -3.0], ["Si", -12.28, 8.01, -3.42], ["Rh", -13.99, -5.15, 8.2], ["Rh", -8.46, -0.71, -1.89], ["Rh", -11.2, -2.35, -5.1], ["Rh", -5.64, -0.74, -1.21], ["Rh", -13.98, -2.19, 8.29], ["Rh", -8.48, 2.17, -1.88], ["Rh", -16.79, -2.14, 7.63], ["Rh", -5.63, 2.21, -1.29], ["Rh", -13.98, 0.78, 1.85], ["Rh", -14.01, 2.2, 4.49], ["Rh", -16.79, 0.76, 1.27], ["Rh", -11.23, 2.16, 5.08], ["Rh", -13.98, 0.77, 8.26], ["Rh", -8.43, 5.22, -1.86], ["Rh", -16.81, 0.79, 7.52], ["Rh", -5.62, 5.17, -1.26], ["Rh", -13.99, 3.68, 1.91], ["Rh", -14.02, 5.12, 4.48], ["Rh", -16.8, 3.66, 1.3], ["Rh", -11.21, 5.14, 5.07], ["Rh", -13.94, 3.7, 8.27], ["Rh", -8.5, 8.13, -1.97], ["Rh", -16.78, 3.68, 7.72], ["Rh", -11.22, 5.31, 11.47], ["Rh", -14.01, 6.65, 1.91], ["Rh", -8.44, -3.62, 4.46], ["Rh", -11.2, -5.06, 1.28], ["Rh", -11.23, 8.08, 5.12], ["Rh", -13.95, 6.53, 8.29], ["Rh", -8.45, -3.6, 10.87], ["Rh", -11.23, -5.14, 7.57], ["Rh", -11.29, 8.05, 11.58], ["Rh", -8.4, -2.15, 1.88], ["Rh", -8.4, -0.71, 4.49], ["Rh", -11.18, -2.11, 1.27], ["Rh", -5.62, -0.69, 5.06], ["Rh", -8.34, -2.26, 8.29], ["Rh", -8.38, -0.69, 10.79], ["Rh", -11.17, -2.24, 7.71], ["Rh", -16.83, -6.62, 5.01], ["Rh", -8.39, 0.76, 1.87], ["Rh", -8.45, 2.2, 4.47], ["Rh", -11.15, 0.73, 1.26], ["Rh", -5.65, 2.22, 5.08], ["Rh", -8.35, 0.79, 8.29], ["Rh", -8.42, 2.23, 10.9], ["Rh", -11.16, 0.79, 7.72], ["Rh", -16.86, -3.68, 5.07], ["Rh", -8.42, 3.69, 1.89], ["Rh", -8.43, 5.15, 4.48], ["Rh", -11.2, 3.68, 1.28], ["Rh", -5.63, 5.18, 5.08], ["Rh", -8.36, 3.71, 8.3], ["Rh", -8.47, 5.22, 10.86], ["Rh", -11.12, 3.71, 7.64], ["Rh", -16.85, -0.73, 5.04], ["Rh", -8.33, 6.69, 1.88], ["Rh", -8.43, 8.11, 4.5], ["Rh", -11.16, 6.61, 1.32], ["Rh", -16.85, 2.28, -1.32], ["Rh", -8.36, 6.6, 8.3], ["Rh", -19.7, 2.04, 4.47], ["Rh", -11.19, 6.53, 7.68], ["Rh", -16.9, 2.18, 5.04], ["Rh", -8.37, 9.54, 1.97], ["Rh", -2.82, -0.64, 4.46], ["Rh", -5.58, -2.12, 1.29], ["Rh", -16.81, 5.21, -1.26], ["Rh", -19.59, 3.64, 1.91], ["Rh", -14.07, -6.64, 4.43], ["Rh", -5.55, -2.25, 7.69], ["Rh", -16.85, 5.15, 5.07], ["Rh", -2.7, 0.85, 1.83], ["Rh", -14.07, -3.61, -1.92], ["Rh", -5.56, 0.79, 1.31], ["Rh", -11.27, -3.59, -1.38], ["Rh", -13.98, -5.09, 1.83], ["Rh", -14.04, -3.64, 4.47], ["Rh", -5.56, 0.75, 7.68], ["Rh", -11.24, -3.59, 5.07], ["Rh", -13.96, -2.24, -4.5], ["Rh", -14.07, -0.7, -1.96], ["Rh", -5.61, 3.75, 1.31], ["Rh", -11.28, -0.73, -1.31], ["Rh", -14.01, -2.2, 1.84], ["Rh", -14.0, -0.7, 4.51], ["Rh", -16.81, -2.16, 1.27], ["Rh", -11.16, -0.71, 5.2], ["Rh", -13.96, 0.79, -4.52], ["Rh", -14.08, 2.24, -1.92], ["Rh", -5.54, 6.68, 1.29], ["Rh", -11.29, 2.26, -1.33], ["Rh", -14.01, 3.69, -4.43], ["Rh", -14.06, 5.17, -1.85], ["Rh", -5.55, 9.57, 1.32], ["Rh", -11.25, 5.15, -1.25], ["Rh", -13.97, 6.52, -4.34], ["Rh", -8.49, -3.66, -1.89], ["Rh", -11.13, -5.2, -5.16], ["Rh", -11.2, 8.15, -1.36]]}, "notes_on_the_results": {"doubts": ["The perfect crystal has few or slow carriers, which so few k-points sample poorly, so with few or weak defects the value may be off severalfold.", "A cell changed its shape by 4%, which a film's surroundings might not allow."]}, "run_times": ["relaxations with the learned potential PET-MAD, and not DFT, 4 runs (188 to 200 atoms): 24 to 32 s each on 4 vCPUs (Intel Xeon).", "PBEsol relaxation, in VASP, 4 runs (188 to 200 atoms): 1,104 to 1,870 s each on 32 vCPUs (AMD EPYC, Intel Xeon).", "r²SCAN single point with optical matrix elements, in VASP, 6 runs (188 to 200 atoms): 1,760 to 2,735 s each on 32 vCPUs (AMD EPYC, Intel Xeon).", "PBEsol single point with optical matrix elements, in VASP, 6 runs (188 to 200 atoms): 848 to 2,019 s each on 32 vCPUs (AMD EPYC, Intel Xeon).", "LDA single point with optical matrix elements, in VASP, 6 runs (188 to 200 atoms): 925 to 1,695 s each on 32 vCPUs (AMD EPYC, Intel Xeon)."]}